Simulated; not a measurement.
{"formula": "Cr2SiO4", "space_group": "Fddd", "property": "relaxed structure and ground state", "method": {"name": "r²SCAN+U (U = 1 eV on Cr)", "program": "dft", "in_general": "The crystal is relaxed with density functional theory in a plane-wave PAW code, using r²SCAN+U, with spin. That is r²SCAN, a meta-GGA functional, with Dudarev's U of 1.4 eV on Ti, 1 eV on V, 1 eV on Cr, 1.7 eV on Mn, 2.5 eV on Fe, 2.3 eV on Co, 2.4 eV on Ni, 2.7 eV on Mo and 3 eV on W. DFT starts from a learned potential's guess (PET-MAD or PET-OMat) where that lies near the starting structure, and from the starting structure too where the guess goes far. A few collinear magnetic orders are tried wherever a moment survives, and the relaxation keeps the starting symmetry unless such an order, or an order of the orbitals, lowers it. All this is at 0 K, for perfectly ordered crystals, without zero-point energy, spin–orbit coupling or long-range dispersion forces. Each U acts on the metal's d orbitals, made orthogonal to its neighbours' orbitals. Shinagawa et al. fitted the values to oxides' enthalpies and cathodes' voltages (2026, arXiv:2611.35542), and we refitted V's and Fe's to measured enthalpies, since theirs act on other orbitals and are too strong on these. With a U the d electrons can settle in several states. So where a magnetic ion's electrons have a choice of orbitals, or a magnet has little or no gap, the DFT code searches for the lowest state within the cell. Where its orbitals have less symmetry than the crystal, the atoms are free to follow. Bonding puts some charge into orbitals that are formally empty, most often under 0.4 of an electron for each orbital and spin, but up to about 0.75 in those that point at the anions around trivalent or tetravalent Mn or Ni. So a d shell's printed occupations add up to more than its ion's count, by about 0.3 for a divalent ion in an oxide, 1 for a trivalent one, 2 for a tetravalent one, and 2 to 4.5 where it is formally empty.", "caveats": ["The reference energies of O₂, F₂, Cl₂ and each metal with a U, and most values of U, were fitted to measured formation enthalpies, which may have included this crystal's."]}, "caution": "Some of these results are doubtful; see the notes after them.", "structure": {"origin_choice": 2, "cell": {"a": 5.686, "b": 9.687, "c": 11.179}, "sites": [["Cr", "16f", 0.125, 0.4827, 0.125], ["Si", "8a", 0.125, 0.125, 0.125], ["O", "32h", 0.0434, 0.2706, 0.4509]], "relaxed_in": "r²SCAN+U (U = 1 eV on Cr)", "starting_structure": "a measured one from the Crystallography Open Database", "before_relaxation": {"space_group": "Fddd", "origin_choice": 2, "cell": {"a": 5.701, "b": 9.585, "c": 11.165}, "sites": [["Cr", "16f", 0.125, 0.4815, 0.125], ["Si", "8a", 0.125, 0.125, 0.125], ["O", "32h", 0.0434, 0.2696, 0.4516]]}}, "values": {"volume_Å3_per_atom": 10.99, "density_g_per_cm3": 4.23, "formation_energy_eV_per_atom": -2.378, "band_gap_eV": 2.7, "least_direct_gap_eV": 2.7, "magnetic_order": "antiferromagnetic", "net_spin_moment_μB_per_formula_unit": 0.0, "largest_atomic_spin_moment_μB": 2.99}, "measured": ["Measured at an unlisted temperature: a = 5.701 Å, b = 9.585 Å and c = 11.165 Å (Miletich et al., Physics and Chemistry of Minerals, 1999; COD 9006641). The relaxed volume is 0.9% larger. In the measured cell, the relaxed fractional coordinates put every atom within 0.02 Å of its measured place."], "notes_on_the_results": {"notes": ["Relaxed Cr₂SiO₄: space group Fddd, 14 atoms in the primitive cell, 10.99 Å³ per atom, 4.23 g/cm³", "Neighbours: Cr has 6 O (2 at 2.00, 2 at 2.10 and 2 at 2.77 Å) and 1 Cr at 2.76 Å [2 more O at 3.16 Å]. Si has 4 O at 1.63 Å [SiO₄ tetrahedron, angles 103 to 117°]. O has 1 Si at 1.63 Å and 3 Cr (1 at 2.00, 1 at 2.10 and 1 at 2.77 Å). The shortest Cr–Si distance is 3.16 Å and Si–Si 3.96 Å.", "Formation energy: −2.378 eV per atom, from Cr's fitted energy, Si (space group Fd-3m) and O₂'s fitted energy.", "Magnetism: antiferromagnetic, with no net moment. Spins are opposed in all of the Cr–Cr pairs at 2.76 Å and in all at 3.15 Å. The spins form alternating (011) layers, 1.6 to 2.1 Å apart. The moments within atomic spheres, whose radii are about 0.4 of each atom's shortest bond and so grow with it, are Cr ±2.99 μB.", "This is the lowest state found from 11 collinear starts. On the structure relaxed from parallel spins, rougher runs with fewer k-points give the states these energies in meV per Cr, by the share of Cr–Cr pairs that are opposed: this order (all at 3.07 Å, all at 3.20 Å and all at 3.40 Å), −104; all at 3.07 Å, half at 3.20 Å and all at 3.40 Å, −103; all at 3.07 Å, none at 3.20 Å and all at 3.40 Å, −102; all at 3.07 Å, half at 3.20 Å and none at 3.40 Å, −87; parallel, 0. With each relaxed and with the full k-points, this state lies 144 meV per Cr below parallel spins. The list leaves out further states, from −53 up.", "Occupations of the d shells' natural orbitals, out of 1 for each spin, with U = 1 eV on Cr: Cr, majority 0.99 × 3, 0.89, 0.23 and minority 0.17, 0.10, 0.05 × 2, 0.04.", "These electrons may settle in several states, and this is the lowest that a search found in this cell.", "Band gap (r²SCAN+U): 2.70 eV, direct, at Γ."]}, "run_times": {"this_calculation": ["r²SCAN+U single point, 16 runs (spin-polarised): from 6 s (14 atoms, 45 k-points, light settings) to 12 s (28 atoms, 24 k-points, light settings) on 4 vCPUs (AMD EPYC), summing to 2.4 min.", "r²SCAN+U single point, 3 runs (spin-polarised): from 5 s (28 atoms, 24 k-points, light settings) to 16 s (14 atoms, 240 k-points) on 16 vCPUs (AMD EPYC), summing to 30 s.", "r²SCAN+U search for the lowest filling of the orbitals, 2 runs (14 atoms, 3×3×3 k-mesh, spin-polarised, light settings): 9 to 17 s each on 4 vCPUs (AMD EPYC).", "r²SCAN+U relaxation, 3 runs (spin-polarised): from 11 s (14 atoms, 4×4×4 k-mesh, 7 steps) to 24 s (28 atoms, 32 k-points, 8 steps) on 16 vCPUs (AMD EPYC), summing to 47 s.", "r²SCAN+U single point with band energies, 2 runs (14 atoms, 240 k-points, spin-polarised): 9 s (bands at 4 k-points) and 17 s (bands at 71 k-points) on 16 vCPUs (AMD EPYC).", "Together these used 39 vCPU-minutes."]}}